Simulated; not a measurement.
{"formula": "Zn3Al", "space_group": "Pmmm", "property": "electric field gradients and quadrupole couplings", "method": {"name": "r²SCAN", "program": "dft", "known_error": "In our tests on 74 crystals, 83 quadrupole couplings of various elements lay typically 10% from the measured ones, and within 25% four times in five, though small ones can be far off."}, "notes": ["The gradients are for atoms at rest. Vzz is the tensor's principal value of largest size. A coupling is the size of eQVzz/h, for the isotope's tabulated quadrupole moment Q (Stone, IAEA, INDC(NDS)-0833, 2021). A site's number counts its element's sites in the structure's order."], "caution": "Some of these results are doubtful; see the notes after them.", "values": {"sites": {"Zn1": {"Vzz_1e21_V_per_m2": -1.02, "asymmetry": 0.38, "isotope": "67Zn", "quadrupole_coupling_size_MHz": 3.02, "highest_NQR_line_MHz": 0.882}, "Zn2": {"Vzz_1e21_V_per_m2": 0.51, "asymmetry": 0.77, "isotope": "67Zn", "quadrupole_coupling_size_MHz": 1.5, "highest_NQR_line_MHz": 0.412}, "Al": {"Vzz_1e21_V_per_m2": 0.33, "asymmetry": 0.92, "Vzz_axis": "along b", "isotope": "27Al", "quadrupole_coupling_size_MHz": 1.18, "highest_NQR_line_MHz": 0.316}}}, "structure": {"cell": {"a": 2.788, "b": 3.892, "c": 5.479}, "sites": [["Zn", "1a", 0, 0, 0], ["Zn", "2t", 0.5, 0.5, 0.2474], ["Al", "1c", 0, 0, 0.5]], "relaxed_in": "r²SCAN", "starting_structure": "a calculated one from the Alexandria database"}, "ground_state": {"method": "r²SCAN", "program": "dft", "energy_above_hull_meV_per_atom": 37, "magnetic_order": "none"}, "notes_on_the_results": {"notes": ["By Löwdin's projections, Al's p orbital along the axis of Vzz holds 1.07 electrons, and the two across it 1.00 each on average. These counts move charge from anions to cations, so they compare only between sites with like neighbours, and to about 0.03 electron. In our tests an imbalance of under 0.2 electron followed the gradient poorly.", "At Zn1 and Zn2, a coarser mesh of k-points may change the gradient by up to a quarter, or by 0.04 × 10²¹ V/m² where it is small.", "Where the asymmetry is near 1, Vzz's sign and axis say little."]}, "run_times": {"this_property": ["r²SCAN single point with electric field gradients, 2 runs (4 atoms): 8 s (6,300 k-points) and 18 s (16,800 k-points) on 16 vCPUs (AMD EPYC).", "r²SCAN single point (4 atoms, 3,456 k-points): 27 s on 4 vCPUs (AMD EPYC).", "Together these used 8.7 vCPU-minutes."]}}